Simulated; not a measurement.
{"formula": "RbScSiO4", "space_group": "P2_1/m", "property": "orbital make-up of the electronic states", "method": {"name": "r²SCAN, with Löwdin's projections of the states", "program": "our DFT code", "known_error": "In our tests on 61 crystals, our DFT code and VASP agreed within 0.05 eV on a centre and 1 point on a share nine times in ten, but another choice of orbitals often changes a share by 10 to 60% of itself, and typically moves a centre by 0.1 eV, or by 0.3 for an early metal's d and 0.7 for a metal's p."}, "notes": ["Our DFT code projects the states on free atoms' orbitals, made orthogonal by Löwdin's method, and our own script averages over energy, so counts and shares are approximate.", "A shell's centre is the mean energy of the middle 80% of its filled states, over all its element's atoms, and its marks are the means around their 10% and 90% points. Its count includes its share of the bonds, so a formally empty shell has one too.", "What a shell has below the lowest energy that is counted, as in the 2s bands of N, O and F, is left out, so its count can be short.", "Energies are from the valence-band top, and states are counted down to −12 eV, or −17 for Rb 4p. A shell may have gaps between its marks, so its centre is a mean and needn't be a level. Weight in a distant band can pull a mark far out, and the centre too.", "The shares of the highest filled and the lowest empty state are means over any states that are degenerate with them. Those within 0.3 eV can differ, since a flatter band nearby can outweigh that state.", "The rest of the states lies in shells that aren't named, such as most elements' outer s, or in no orbital, as between the atoms. At the lowest empty state it is so large that the named shells are a poor description. Most metals' empty p shells aren't projected on, so their neighbours' counts and shares take in part of that weight.", "The d shell of Sc is wide enough to take in part of the neighbours' states, so its weight in the filled states can be too high.", "These states are calculated without spin–orbit coupling, which would split Rb 4p.", "The remaining notes are on the crystal's structure and ground state.", "The gap in r²SCAN is typically 20 to 30% too narrow, by our tests."], "structure": {"cell": {"a": 5.273, "b": 5.561, "c": 7.541, "beta": 109.46}, "sites": [["Rb", "2e", 0.1932, 0.25, 0.4375], ["Sc", "2e", 0.2965, 0.25, 0.968], ["Si", "2e", 0.7499, 0.25, 0.8518], ["O", "2e", 0.9336, 0.25, 0.7179], ["O", "2e", 0.9702, 0.25, 0.0613], ["O", "4f", 0.4614, 0.5253, 0.1666]], "relaxed_in": "r²SCAN", "starting_structure": "a calculated one from the Alexandria database"}, "values": {"filled_shells": {"Rb 4p": {"electrons_per_atom": 6.0, "centre_eV": -8.84, "lower_mark_eV": -9.1, "upper_mark_eV": -8.6}, "Sc 3d": {"electrons_per_atom": 1.2, "centre_eV": -2.52, "lower_mark_eV": -4.6, "upper_mark_eV": -0.9}, "Si 3p": {"electrons_per_atom": 0.9, "centre_eV": -3.7, "lower_mark_eV": -4.4, "upper_mark_eV": -2.4}, "O 2p": {"electrons_per_atom": 5.1, "centre_eV": -2.13, "lower_mark_eV": -4.5, "upper_mark_eV": -0.5}}, "shares_within_0.3_eV_of_the_valence_band_top_percent": {"O 2p": 97, "Sc 3d": 1, "the rest": 2}, "shares_within_0.3_eV_of_the_conduction_band_bottom_percent": {"Sc 3d": 84, "O 2p": 6, "Si 3p": 1, "the rest": 8}, "shares_of_the_highest_filled_state_percent": {"O 2p": 98, "Si 3p": 1, "the rest": 1}, "shares_of_the_lowest_empty_state_percent": {"Sc 3d": 55, "O 2p": 3, "Si 3p": 1, "the rest": 40}}, "ground_state": {"method": "r²SCAN", "program": "our DFT code", "energy_above_hull_meV_per_atom": 69, "magnetic_order": "none"}, "notes_on_the_results": {"notes": ["The highest energy at which Rb 4p holds most of the states is −8.56 eV, and the next band begins 2.85 eV above that."]}, "run_times": {"this_property": ["Our DFT code, r²SCAN single point with density of states (14 atoms, 100 k-points, 880-point k-mesh for the density of states): 14 s on 16 vCPUs (AMD EPYC)."]}}